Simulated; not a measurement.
{"formula": "NaPb2OsO6", "space_group": "P2_1/c", "property": "Bader charges", "method": {"name": "r²SCAN, with Bader's analysis of the density", "program": "our DFT code", "known_error": "In our tests on over 100 crystals, our DFT code's and VASP's mean charges of an element differed by 0.01 e in the median, and by about 0.3 e at most, in perchlorates, where our DFT code's match a calculation with all the electrons."}, "notes": ["A Bader charge is not an oxidation state: in a salt it's usually smaller, and in an alloy it also counts how the atoms share the space.", "Our own script averages the atoms' charges, and gives any maximum of the density on a bond between two like atoms of a non-metal or metalloid to those atoms.", "Electrons between the atoms, as in an electride, count as an atom's unless the density has a maximum there.", "The values leave out spin–orbit coupling.", "The remaining notes are on the crystal's structure and ground state.", "Without a U, r²SCAN can turn an insulating oxide or halide with moments into a metal.", "The magnetic orders were compared without spin–orbit coupling, which is strong on Os, and can change which is lowest.", "r²SCAN can give a metal moments that are too large, or that the real one lacks, and can choose the wrong order."], "values": {"mean_charges_e": {"Na": 0.88, "Pb": 1.51, "Os": 2.65, "O": -1.09}, "mean_basin_volumes_Å3": {"Na": 7.7, "Pb": 19.8, "Os": 9.4, "O": 13.3}}, "structure": {"cell": {"a": 5.629, "b": 5.953, "c": 9.807, "beta": 123.88}, "sites": [["Na", "2a", 0, 0, 0], ["Pb", "4e", 0.2325, 0.0503, 0.7391], ["Os", "2d", 0.5, 0, 0.5], ["O", "4e", 0.184, 0.1696, 0.4657], ["O", "4e", 0.2767, 0.7392, 0.4425], ["O", "4e", 0.3706, 0.0463, 0.2765]], "relaxed_in": "r²SCAN", "starting_structure": "a calculated one from the Alexandria database"}, "ground_state": {"method": "r²SCAN", "program": "our DFT code", "energy_above_hull_meV_per_atom": 0, "magnetic_order": "ferromagnetic"}, "run_times": {"this_property": ["Our DFT code, r²SCAN single point with Bader charges (20 atoms, 400 k-points, spin-polarised): 3.2 min on 16 vCPUs (Intel Xeon)."]}}